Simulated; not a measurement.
{"formula": "Ba4YFe3O12", "space_group": "P-1", "property": "effective masses", "method": {"name": "r²SCAN+U without spin–orbit coupling or phonons, as the bare bands' conductivity masses, averaged over each edge's carriers at 300 K", "program": "The DFT code and BoltzTraP2 26.3.1", "known_error": "We have no test on magnets, whose masses depend strongly on the functional and the U."}, "notes": ["A carrier's mass is the harmonic mean over directions.", "The distance to the next band is the least at one k-point, among the states within 0.1 eV of the edge.", "The moments are held in their order, which a real crystal may have lost at 300 K. Another order, even of nearly the same energy, can halve or double a heavy mass.", "Values are capped at 50 mₑ. A heavier mass is only rough, and the interpolation's noise can make it far too light.", "These masses can depend strongly on the U, and with the same U two codes differed by a quarter in one of our tests. Real carriers in such a crystal may hop as small polarons, which are left out.", "The remaining notes are on the crystal's structure and ground state.", "In our tests on oxides, the gap in r²SCAN with a U missed measured ones by 0.5 eV on average, and was about as often too wide as too narrow.", "r²SCAN+U can choose the wrong magnetic order, or give one to a crystal that really has none."], "caution": "Some of these results are doubtful; see the notes after them.", "structure": {"cell": {"a": 5.772, "b": 5.874, "c": 10.045, "alpha": 74.78, "beta": 89.45, "gamma": 60.61}, "sites": [["Ba", "2i", 0.1331, 0.7341, 0.3931], ["Ba", "2i", 0.2936, 0.4172, 0.8506], ["Y", "1a", 0, 0, 0], ["Fe", "1f", 0.5, 0, 0.5], ["Fe", "2i", 0.3938, 0.2045, 0.228], ["O", "2i", 0.177, 0.2074, 0.3784], ["O", "2i", 0.1942, 0.5941, 0.1536], ["O", "2i", 0.2052, 0.1207, 0.128], ["O", "2i", 0.3434, 0.8691, 0.8802], ["O", "2i", 0.3816, 0.2383, 0.6077], ["O", "2i", 0.3898, 0.7885, 0.6267]], "relaxed_in": "r²SCAN+U (U = 2.5 eV on Fe)", "starting_structure": "a guess, made by putting other elements into another crystal's structure, and relaxing or resizing it with learned potentials"}, "values": {"electron_mass_mₑ": 2.1, "electron_masses_by_direction_mₑ": {"along a": 0.85, "along c": 3.6, "normal to the ac plane": "over 50"}, "electron_density_of_states_mass_mₑ": 5.0, "effective_density_of_conduction_states_at_300_K_per_cm3": 2.8e+20, "distance_to_the_next_conduction_band_of_its_spin_eV": 0.24, "hole_mass_mₑ": 1.7, "hole_masses_by_direction_mₑ": {"at 25° from the normal to the ac plane": 0.82, "at 8° from [111]": 3.1, "at 27° from a": 4.0}, "hole_density_of_states_mass_mₑ": 2.0, "effective_density_of_valence_states_at_300_K_per_cm3": 6.9e+19, "distance_to_the_next_valence_band_of_its_spin_eV": 0.3}, "ground_state": {"method": "r²SCAN+U", "program": "dft", "energy_above_hull_meV_per_atom": 9, "magnetic_order": "antiferromagnetic"}, "notes_on_the_results": {"notes": ["Electrons: 0.85 mₑ along a, 3.63 along c and 710 normal to the ac plane, with a harmonic mean of 2.07. Their density-of-states mass, with all bands and valleys, is 4.96 mₑ. At the edge's own wavevector, the next band of its spin lies 0.34 eV higher. Among the states within 0.1 eV of the edge, that vertical distance falls to about 0.24 eV.", "HSE06 puts a band edge in another valley, so the masses may differ from these.", "The gap of these bands, 0.57 eV, is well under HSE06's, 1.78, but HSE06 can overstate the gaps of such compounds, so either may be the nearer.", "The real crystal may be a metal, without these band edges.", "The magnetic cell is twice as large as the crystal's primitive cell. That folds the bands, so the next band can be the same one, brought from another wavevector.", "The remaining notes are on the crystal's structure and ground state.", "The crystal's relaxation began in space group R-3m with 20 atoms in the primitive cell, and didn't keep that symmetry.", "In rougher runs, whose k-points may differ, another magnetic order lies only 1.7 meV per Fe above the one that is given, and has a gap in r²SCAN+U that is about 0.4 eV wider."]}, "run_times": {"this_property": ["r²SCAN+U single point with band energies, 5 runs (40 atoms, 90 k-points, spin-polarised): from 68 s (bands at 50 k-points) to 4.3 min (bands at 292 k-points) on 16 vCPUs (AMD EPYC), summing to 16 min.", "BoltzTraP2, band interpolation and Boltzmann transport (40 atoms, 10 bands, 565 irreducible k-points): 6 s on 4 vCPUs (Intel Xeon).", "Together these used 4.3 vCPU-hours."]}}